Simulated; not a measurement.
{"formula": "Fr3Lu(PO4)2", "space_group": "P-3m1", "property": "point defect", "of": {"defect": "Sm on Lu's site"}, "method": {"name": "r²SCAN supercell at one k-point, searched from several starting structures in PBEsol, corrected for its size, and set against HSE06's band edges, with the 4f electrons of Sm held in the core, as many as Sm³⁺ has", "program": "VASP 6.6.1, with our DFT code for the band edges and the permittivity, and pydefect 0.10.1 for the correction", "known_error": "This sort of defect wasn't checked systematically, but donors' levels deeper than 0.1 eV were 0.4 eV from measured ones on average, and anion vacancies' 0.6 eV; any level at which the 4f shell of Sm gains or loses an electron is missing, and so is any charge that needs one; formation energies were 0.5 eV off for Schottky and Frenkel pairs, nearly all in halides, and a like calculation of neutral oxygen vacancies was 0.8 eV off."}, "notes": ["Charges from +2 to −2 were calculated, in a supercell of 56 atoms whose images lie 10.5 Å apart. There, at one mean-value k-point, away from Γ, VASP relaxed 14 defect structures with PBEsol, and then, with r²SCAN, the best at each charge that the defect held. A relaxation stops, often at its first step in the second functional, once it is predicted to gain under 4 meV more in the first or 8 meV in the second, and that gain is counted. One that runs out of steps may have up to 50 meV left. The size correction (after Kumagai and Oba) uses a static permittivity of 9.5 to 11.4 by axis.", "The 4f electrons of Sm are held in the core, so any band edge, level or trapping that they would bring is left out.", "O₂ is taken as no richer than at 1000 K and 1 bar, and all else is at 0 K.", "An electron that might trap itself beside it wasn't sought. Only the nearest neighbours are listed, so longer bonds may be left out. HSE06 often makes so wide a gap too narrow, by a few tenths of an eV or, in the widest, by over 2 eV, so levels may lie further from one edge or both than is given, and one just inside the true gap may be missed. The edges' error also passes into the formation energies of charged states, and of those with a shallow or localised carrier.", "The remaining notes are on the crystal's structure and ground state.", "Nearly all the compounds of Fr from which the hull is built are copies of like elements' compounds, so a missing competing phase is likelier than usual.", "The gap in r²SCAN is typically 20 to 30% too narrow, by our tests."], "caution": "Some of these results are doubtful; see the notes after them.", "values": {"host_band_gap_eV": 6.08, "stable_charges": [0], "transition_levels": [], "formation_energy_with_fermi_level_at_valence_band_top_eV": {"0": -0.16}, "formation_energy_with_fermi_level_in_mid_gap_eV": -0.16, "growth_for_these_energies": {"favours_the_defect": "most", "chemical_potentials_from_elements_at_0_K_eV": {"Sm": -3.61, "Lu": -3.84}, "in_equilibrium_with": ["solid Fr₃PO₄ (structure by analogy)", "solid SmPO₄ from the Materials Project"]}}, "structure": {"cell": {"a": 5.768, "c": 8.76}, "sites": [["Fr", "1a", 0, 0, 0], ["Fr", "2d", "1/3", "2/3", 0.2264], ["Lu", "1b", 0, 0, 0.5], ["P", "2d", "1/3", "2/3", 0.6967], ["O", "2d", "1/3", "2/3", 0.8714], ["O", "6i", 0.1865, 0.8135, 0.6382]], "relaxed_in": "r²SCAN", "starting_structure": "a guess, made by putting other elements into a known structure and scaling its cell"}, "ground_state": {"method": "r²SCAN", "program": "our DFT code", "energy_above_hull_meV_per_atom": 0, "magnetic_order": "none"}, "notes_on_the_results": {"notes": ["Its formation energy is below zero at every Fermi level, so either the crystal takes up this defect in bulk, or a competing phase that would limit it isn't listed.", "Aligned by the mean electrostatic potential, HSE06's valence-band top lies 0.81 eV below r²SCAN's, and its conduction-band bottom 0.09 eV above r²SCAN's, whose gap is 5.17 eV with the supercell's settings. These values leave out spin–orbit coupling, which hardly changes the ground state's gap. Unless it is said below, a deep level stays put while those edges move, so its depth changes by that edge's shift.", "At a charge of 0, it has 6 O at 2.30 Å, where Lu had 6 O at 2.22 Å. At a charge of +1 the defect has the localised hole. It is shared by two O, which close from 2.51 to 2.28 Å and hold 59% and 30% of its orbital.", "The following capture's numbers are only for information, and aren't settled, since the energy of one of its two charges isn't. At a charge of +1 the defect can capture an electron from the conduction-band bottom, which frees 5.27 eV. The atoms then move, by 4.8 amu^½ Å in mass-weighted distance, and give 1.27 eV to phonons, so the emission peaks at 4.01 eV. Of that relaxation, 0.41 eV is the correction for the cell's size, mostly for the ions' polarisation beyond it. The motion and its forces are only those within the cell. By the forces that set off that motion, the phonons' mean energy is 74 meV, and so the Huang–Rhys factor is 17. That makes the band 0.72 eV wide at half its height in the cold, and 0.76 eV at 300 K. The two states' parabolas cross 3.2 eV up, which is the classical barrier to capture without light. Any error in HSE06's gap passes into these energies.", "A hole traps itself beside it by 0.81 eV, and in the perfect crystal by 0.91 eV, so the defect hardly binds it, and the energy and levels at a charge of +1 aren't counted.", "These numbers aren't settled, and are only for information. With the Fermi level at the valence-band top, the formation energy came out at −0.97 eV at a charge of +1. A localised carrier's energy is from an orbital of the distorted cell without it, and moves with its band edge from r²SCAN to HSE06. Counted from the valence-band top, the runs put the level (+1/0) at 0.81 eV."]}, "run_times": {"this_property": ["Our DFT code, r²SCAN single point (14 atoms, 48 k-points): 12 s on 4 vCPUs (Intel Xeon).", "Our DFT code, HSE06 single point with band energies (14 atoms, 36 k-points, bands at 2 k-points): 2.6 min on 16 vCPUs (Intel Xeon).", "Our DFT code, r²SCAN single point with band energies (14 atoms, 100 k-points, bands at 4 k-points): 16 s on 4 vCPUs (Intel Xeon).", "Our DFT code, r²SCAN DFPT Γ-point phonons, permittivity and Born charges with their ground state (14 atoms, 48 k-points, 4×4×4 k-mesh for the field's response in a reduced basis): 3.2 min on 16 vCPUs (AMD EPYC).", "pydefect, finite-size charge corrections, 14 runs: 2 s each on 4 vCPUs (Intel Xeon), summing to 28 s.", "Its runs, timed or not, include those on the perfect crystal, and any on an element, but not those behind its hull of competing phases."]}}